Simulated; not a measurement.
{"formula": "Cr(O2)F4", "space_group": "P-1", "property": "altermagnetism and spin splitting", "method": {"name": "r²SCAN+rVV10", "program": "dft", "known_error": "Its classing of a given order agreed with a second analysis for all 137 antiferromagnets in our tests, so it is as sure as the calculated order and structure."}, "notes": ["The remaining notes are on the crystal's structure and ground state.", "Without a U, the gap in r²SCAN+rVV10 of a compound with moments on an open d shell can be several times too narrow.", "r²SCAN+rVV10 can choose the wrong magnetic order, or give one to a crystal that really has none."], "caution": "The crystal's structure or ground state is in some doubt; see the notes after the results.", "values": {"is_altermagnet": false, "largest_spin_moment_within_a_sphere_μB": 1.68}, "structure": {"cell": {"a": 2.933, "b": 4.375, "c": 7.391, "alpha": 105.82, "beta": 92.81, "gamma": 91.88}, "sites": [["Cr", "1a", 0, 0, 0], ["O", "2i", 0.5069, 0.6381, 0.5035], ["F", "2i", -0.0191, 0.1361, 0.7988], ["F", "2i", 0.4838, 0.7272, 0.8997]], "relaxed_in": "r²SCAN+rVV10", "starting_structure": "a calculated one from the Alexandria database"}, "ground_state": {"method": "r²SCAN+rVV10", "program": "dft", "energy_above_hull_meV_per_atom": 63, "magnetic_order": "antiferromagnetic"}, "notes_on_the_results": {"notes": ["In the calculated order, spins are opposed in all of the Cr–Cr pairs at 2.93 Å. The real crystal's pattern can be another.", "It isn't an altermagnet, since a translation takes one spin's atoms to the other's, which makes the two spins' bands the same at every k-point. None of the orders that were searched is one.", "The remaining notes are on the crystal's structure and ground state.", "The crystal's relaxation moved far from the starting structure.", "Another structure of this formula, one from Alexandria in space group P-1 too but with its atoms arranged differently, lies 5 meV per atom below the crystal."]}}